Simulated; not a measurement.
{"formula": "HfTi4In3", "space_group": "P4/mmm", "property": "electric field gradients and quadrupole couplings", "method": {"name": "r²SCAN", "program": "dft", "known_error": "In our tests on 74 crystals, none a known magnet or with a U, 83 quadrupole couplings lay typically 10% from the measured ones, but small ones can be far off, and in four salts with nearly degenerate d orbitals Fe's Mössbauer splittings were mostly 1.6 to 3 times too large."}, "notes": ["The gradients are for atoms at rest. Vzz is the tensor's principal value of largest size. A coupling is the size of eQVzz/h, for the isotope's tabulated quadrupole moment Q (Stone, IAEA, INDC(NDS)-0833, 2021). A site's number counts its element's sites in the structure's order.", "Spin–orbit coupling is left out, which can move the gradients at and beside Hf and In. In our tests it moved some heavy elements' by next to nothing, and Bi's in Bi₂Se₃ by over half.", "The gradients are those of the magnetic state, whose order, uneven filling of the orbitals or slight distortion can give a site a gradient or an asymmetry that the structure's symmetry forbids. Where it makes a site's atoms differ, the largest is given. An NQR line leaves out the hyperfine field of that order, which would split it.", "The remaining notes are on the crystal's structure and ground state.", "r²SCAN can give a metal moments that are too large, or that the real one lacks, and can choose the wrong order."], "caution": "Some of these results are doubtful; see the notes after them.", "values": {"sites": {"Hf": {"Vzz_1e21_V_per_m2": -25.3, "asymmetry": 0.1, "isotope": "177Hf", "quadrupole_coupling_size_MHz": 2061, "highest_NQR_line_MHz": 441}, "Ti": {"Vzz_1e21_V_per_m2": -3.07, "asymmetry": 0.13, "isotope": "49Ti", "quadrupole_coupling_size_MHz": 18.3, "highest_NQR_line_MHz": 3.92}, "In1": {"Vzz_1e21_V_per_m2": -11.1, "asymmetry": 0.18, "Vzz_axis": "along c", "isotope": "115In", "quadrupole_coupling_size_MHz": 208, "highest_NQR_line_MHz": 34.6}, "In2": {"Vzz_1e21_V_per_m2": 2.16, "asymmetry": 0.03, "Vzz_axis": "along c", "isotope": "115In", "quadrupole_coupling_size_MHz": 40.3, "highest_NQR_line_MHz": 6.72}, "In3": {"Vzz_1e21_V_per_m2": -14.5, "asymmetry": 0.09, "Vzz_axis": "along c", "isotope": "115In", "quadrupole_coupling_size_MHz": 270, "highest_NQR_line_MHz": 44.9}}}, "structure": {"cell": {"a": 4.205, "c": 8.778}, "sites": [["Hf", "1a", 0, 0, 0], ["Ti", "4i", 0, 0.5, 0.2493], ["In", "1b", 0, 0, 0.5], ["In", "1c", 0.5, 0.5, 0], ["In", "1d", 0.5, 0.5, 0.5]], "relaxed_in": "r²SCAN", "starting_structure": "a calculated one from the Alexandria database"}, "ground_state": {"method": "r²SCAN", "program": "dft", "energy_above_hull_meV_per_atom": 25, "magnetic_order": "antiferromagnetic"}, "notes_on_the_results": {"notes": ["By Löwdin's projections, In1's p orbital along the axis of Vzz holds 1.04 electrons, and the two across it 0.76 each on average; In2's p orbital along the axis of Vzz holds 0.95 electrons, and the two across it 0.92 each on average; In3's p orbital along the axis of Vzz holds 1.06 electrons, and the two across it 0.75 each on average. These counts move charge from anions to cations, so they compare only between sites with like neighbours, and to about 0.03 electron. In our tests such counts followed large changes of a gradient, but not always those of about 10%.", "At Hf and Ti, a coarser mesh of k-points may change the gradient by up to a quarter, or by 0.04 × 10²¹ V/m² where it is small."]}, "run_times": {"this_property": ["r²SCAN single point with electric field gradients, 2 runs (16 atoms, spin-polarised): 77 s (288 k-points) and 2.8 min (648 k-points) on 16 vCPUs (AMD EPYC).", "r²SCAN single point (16 atoms, 288 k-points, spin-polarised): 1.7 min on 16 vCPUs (AMD EPYC).", "Together these used 92 vCPU-minutes."]}}